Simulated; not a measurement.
{"formula": "Y2CrPt3Si4", "space_group": "P-4m2", "property": "orbital make-up of the electronic states", "method": {"name": "r²SCAN, with Löwdin's projections of the states", "program": "our DFT code", "known_error": "In our tests on 61 crystals, our DFT code and VASP agreed within 0.05 eV on a centre and 1 point on a share nine times in ten, but another choice of orbitals often changes a share by 10 to 60% of itself, and typically moves a centre by 0.1 eV, or by 0.3 for an early metal's d and 0.7 for a metal's p."}, "notes": ["Our DFT code projects the states on free atoms' orbitals, made orthogonal by Löwdin's method, and our own script averages over energy, so counts and shares are approximate.", "A shell's centre is the mean energy of the middle 80% of its filled states, over all its element's atoms, and its marks are the means around their 10% and 90% points. Its count includes its share of the bonds, so a formally empty shell has one too.", "Energies are from the Fermi level, and states are counted down to −12 eV, or −17 for Y 4d, Cr 3d and Si 3p. A shell may have gaps between its marks, so its centre is a mean and needn't be a level. Weight in a distant band can pull a mark far out, and the centre too.", "Densities of states are of both spins, and are converged to about 5%, except beside narrow peaks and in dips. Those at the Fermi level are averaged over about 0.1 eV, so beside a steep edge they take in its tail.", "The rest of the states lies in shells that aren't named, such as most elements' outer s, or in no orbital, as between the atoms. Most metals' empty p shells aren't projected on, so their neighbours' counts and shares take in part of that weight.", "The d shell of Y is wide enough to take in part of the neighbours' states, so its weight in the filled states and at the Fermi level can be too high.", "These states are calculated without spin–orbit coupling, which would split Pt 5d.", "The remaining notes are on the crystal's structure and ground state.", "r²SCAN can give a metal moments that are too large, or that the real one lacks, and can choose the wrong order."], "values": {"filled_shells": {"Y 4d": {"electrons_per_atom": 2.1, "centre_eV": -2.89, "lower_mark_eV": -8.0, "upper_mark_eV": -0.5}, "Cr 3d": {"electrons_per_atom": 5.1, "centre_eV": -2.17, "lower_mark_eV": -4.8, "upper_mark_eV": -0.8}, "Pt 5d": {"electrons_per_atom": 8.9, "centre_eV": -4.71, "lower_mark_eV": -6.7, "upper_mark_eV": -2.4}, "Si 3p": {"electrons_per_atom": 3.0, "centre_eV": -4.06, "lower_mark_eV": -7.5, "upper_mark_eV": -0.9}}, "states_at_the_fermi_level_per_eV_per_atom": 0.29, "mean_states_per_eV_per_atom_in_ranges_from_the_fermi_level": {"−1.5 to 0 eV": 0.47, "−0.3 to 0 eV": 0.31, "0 to 0.3 eV": 0.32, "0 to 1.5 eV": 0.41}, "shares_at_the_fermi_level_percent": {"Y 4d": 29, "Si 3p": 27, "Cr 3d": 17, "Pt 5d": 14, "the rest": 12}, "states_at_the_fermi_level_per_eV_per_atom_of_its_element": {"Y 4d": 0.42, "Cr 3d": 0.49, "Pt 5d": 0.14, "Si 3p": 0.19}}, "structure": {"cell": {"a": 4.081, "c": 10.244}, "sites": [["Y", "2g", 0, 0.5, 0.2501], ["Cr", "1a", 0, 0, 0], ["Pt", "1b", 0.5, 0.5, 0], ["Pt", "2g", 0, 0.5, 0.6262], ["Si", "1c", 0.5, 0.5, 0.5], ["Si", "1d", 0, 0, 0.5], ["Si", "2g", 0, 0.5, 0.862]], "relaxed_in": "r²SCAN", "starting_structure": "a calculated one from the Alexandria database"}, "ground_state": {"method": "r²SCAN", "program": "our DFT code", "energy_above_hull_meV_per_atom": 0, "magnetic_order": "antiferromagnetic"}, "notes_on_the_results": {"notes": ["Within 1.5 eV of the Fermi level the density of states, per eV and atom and averaged over about 0.1 eV, is highest (0.67) at the lower end of that range. Within 1.5 eV of the Fermi level it is lowest (0.29) at the Fermi level."]}, "run_times": {"this_property": ["Our DFT code, r²SCAN single point with density of states (20 atoms, 243 k-points, 1,024-point k-mesh for the density of states, spin-polarised): 94 s on 16 vCPUs (AMD EPYC)."]}}